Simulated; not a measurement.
{"formula": "Y13Ag2", "space_group": "P-1", "property": "relaxed structure and formation energy", "method": {"name": "r²SCAN", "program": "dft", "known_error": "On alloys and other crystals with few anions or none in our tests, it missed measured formation enthalpies by 0.05 eV per atom and volumes by 1.5% on average. Its competing phases and elements may have used any of our builds. Put on one zero, their energies agreed within 0.13 meV per atom in nine of ten, but about one magnetic run in fifty ended in another state."}, "notes": ["A learned potential took the relaxation's first steps, and DFT finished it. No distortion of lower symmetry was looked for, except any that an order of spins or orbitals brings, so the crystal may be unstable against one.", "The hull is built from a list of measured and predicted phases of these elements, in the same method. Most of those were relaxed by a learned potential and then loosely by DFT, which in a few left the potential's cell as it was.", "In our tests the cohesive energies of 22 transition metals missed by 0.4 eV per atom on average, and a compound carries its elements' errors in proportion.", "The states at the Fermi level are averaged over about 0.1 eV.", "A label such as Y1 counts that element's sites, in the structure's order.", "The formation energy is relative to hcp Y (ferromagnetic in r²SCAN, unlike the real metal; the moments lower that metal by about 40 meV per Y atom) and fcc Ag.", "Our list of phases has no other structure of this formula, so none was compared.", "r²SCAN can give a metal moments that are too large, or that the real one lacks, and can choose the wrong order."], "values": {"formation_energy_eV_per_atom": -0.01, "energy_above_hull_meV_per_atom": 78, "cohesive_energy_eV_per_atom": 3.96, "band_gap_eV": 0.0, "states_at_fermi_level_per_eV_per_atom": 1.1, "unenhanced_sommerfeld_coefficient_mJ_per_K2_per_mol_of_atoms": 2.58, "density_g_per_cm3": 4.95, "volume_Å3_per_atom": 30.66, "magnetic_order": "ferromagnetic", "kind_of_order_is_decided_in_this_method": true, "net_moment_μB_per_formula_unit": 3.28, "dimensions_of_bonding": 3, "is_polar": false, "nearest_neighbours_Å": {"Y–Ag": 3.03, "Y–Y": 3.29}, "neighbours": {"Y1": "2 Ag at 3.24 Å and 12 Y at 3.29 to 4.00 Å", "Y2": "2 Ag at 3.10 and 3.13 Å and 10 Y at 3.41 to 3.90 Å", "Y3": "11 Y at 3.29 to 3.76 Å and 1 Ag at 3.79 Å", "Y4": "2 Ag at 3.03 and 3.18 Å and 11 Y at 3.43 to 4.00 Å", "Y5": "12 Y at 3.38 to 4.07 Å", "Y6": "2 Ag at 3.35 and 3.53 Å and 11 Y at 3.41 to 3.73 Å", "Y7": "1 Ag at 3.04 Å and 12 Y at 3.48 to 4.07 Å", "Ag": "9 Y at 3.03 to 3.79 Å"}, "lowest_mixture_of_other_formulas": [{"formula": "Y", "share_of_atoms": 0.6}, {"formula": "Y2Ag", "space_group": "Pnma", "share_of_atoms": 0.4, "formation_energy_eV_per_atom": -0.221, "structure_is_by_analogy": true}], "energy_above_that_mixture_meV_per_atom": 78}, "structure": {"cell": {"a": 6.712, "b": 8.587, "c": 8.901, "alpha": 65.96, "beta": 79.37, "gamma": 83.08}, "sites": [["Y", "1a", 0, 0, 0], ["Y", "2i", 0.1127, 0.477, 0.7277], ["Y", "2i", 0.1957, 0.2343, 0.1453], ["Y", "2i", 0.2422, 0.952, 0.574], ["Y", "2i", 0.3135, 0.6605, 0.9642], ["Y", "2i", 0.3708, 0.4074, 0.3905], ["Y", "2i", 0.4921, 0.8576, 0.2089], ["Ag", "2i", 0.0613, 0.7719, 0.3828]], "relaxed_in": "r²SCAN", "before_relaxation": {"source": "a calculated one from the Alexandria database", "space_group": "P-1", "cell": {"a": 6.674, "b": 8.576, "c": 8.838, "alpha": 66.36, "beta": 79.15, "gamma": 82.37}, "sites": [["Y", "1a", 0, 0, 0], ["Y", "2i", 0.1174, 0.4765, 0.7293], ["Y", "2i", 0.1993, 0.2336, 0.1478], ["Y", "2i", 0.2426, 0.947, 0.5757], ["Y", "2i", 0.3053, 0.6561, 0.9686], ["Y", "2i", 0.3718, 0.4075, 0.3881], ["Y", "2i", 0.4943, 0.8561, 0.206], ["Ag", "2i", 0.0598, 0.7717, 0.3817]]}}, "notes_on_the_results": {"notes": ["The relaxed crystal is itself among the listed phases, one from Alexandria."]}, "run_times": {"relaxation_and_ground_state": ["The learned potential PET-MAD, first guess at the structure, which DFT may not use (15 atoms): 11 s on 4 vCPUs (AMD EPYC).", "r²SCAN single point, 12 runs (15 atoms): from 11 s (80 k-points, light settings) to 93 s (80 k-points, spin-polarised, light settings) on 16 vCPUs (AMD EPYC), summing to 8.9 min.", "r²SCAN relaxation, 2 runs (15 atoms, 96 k-points, 6 steps): 51 s and 2.3 min (spin-polarised) on 16 vCPUs (AMD EPYC).", "r²SCAN single point with band energies (15 atoms, 210 k-points, bands at 244 k-points, spin-polarised): 1.7 min on 16 vCPUs (AMD EPYC).", "Together these used 3.7 vCPU-hours."]}}